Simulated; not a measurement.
{"formula": "Ca13Y6F43", "space_group": "R3", "property": "magnetic ground state among collinear orders", "method": {"name": "r²SCAN", "program": "dft", "known_error": "On insulators without a U in our tests, it told rightly whether a magnet has a net moment or is an antiferromagnet in 124 of 135, missed measured ordered moments by 0.4 μB on average, and gave an order to 9 of 22 that really have none. Its competing phases and elements may have used any of our builds. Put on one zero, their energies agreed within 0.13 meV per atom in nine of ten, but about one magnetic run in fifty ended in another state."}, "notes": ["The moments are spins alone, and a site's is that within a sphere whose radius is about 0.4 of its atom's shortest bond.", "A label such as Y1 counts that element's sites, in the structure's order."], "caution": "Some of these results are doubtful; see the notes after them.", "structure": {"cell": {"a": 16.846, "c": 9.632}, "sites": [["Ca", "3a", 0, 0, 0], ["Ca", "9b", 0.0316, 0.7593, 0.3083], ["Ca", "9b", 0.0685, 0.5063, 0.6332], ["Ca", "9b", 0.093, 0.3931, 0.2991], ["Ca", "9b", 0.1728, 0.7688, 0.6323], ["Y", "9b", 0.0163, 0.8725, 0.6458], ["Y", "9b", 0.1431, 0.0161, 0.2882], ["F", "3a", 0, 0, 0.3826], ["F", "9b", 0.013, 0.9067, 0.1893], ["F", "9b", 0.0173, 0.8825, 0.8842], ["F", "9b", 0.0293, 0.7466, 0.5611], ["F", "9b", 0.0377, 0.7573, 0.0515], ["F", "9b", 0.0633, 0.5137, 0.3888], ["F", "9b", 0.0648, 0.5012, 0.8776], ["F", "9b", 0.085, 0.3814, 0.5439], ["F", "9b", 0.0853, 0.3869, 0.0384], ["F", "9b", 0.0869, 0.1921, 0.4554], ["F", "9b", 0.1299, 0.0153, 0.6994], ["F", "9b", 0.1518, 0.019, 0.0465], ["F", "9b", 0.1633, 0.7665, 0.3927], ["F", "9b", 0.1779, 0.7752, 0.8817], ["F", "9b", 0.1909, 0.1138, 0.4637]], "relaxed_in": "r²SCAN", "starting_structure": "a calculated one from the Materials Project"}, "values": {"magnetic_order": "ferromagnetic", "kind_of_order_is_decided_in_this_method": false, "net_moment_μB_per_formula_unit": 1.0, "magnetisation_T": 0.015, "site_moments_μB": {"Y1": 0.05}, "list_of_orders": [{"order": "parallel spins", "energy_meV_per_magnetic_atom": -84}, {"order": "no moments", "energy_meV_per_magnetic_atom": 0}]}, "ground_state": {"method": "r²SCAN", "program": "dft", "energy_above_hull_meV_per_atom": 20}, "notes_on_the_results": {"notes": ["By their coarse meshes of k-points, the list's energies can be several meV off.", "The magnetic order is undecided, since no order with opposed spins was tried. The values are for parallel spins.", "This is the lowest state found from two collinear starts. The list's distances and energies, per magnetic atom, are from rougher runs with fewer k-points, on the structure relaxed from parallel spins. With the two compared states relaxed and with the full k-points, the best other state lies 102 meV per magnetic atom higher. Most of the moment lies outside the spheres of the atoms that count as magnetic, so these energies aren't couplings between those atoms' spins. In the list, the state at 0 is a metal. The atoms that count as magnetic here are half of the Y.", "Where a spin is spread over several atoms, as here, the gap in r²SCAN was typically about half of HSE06's in our tests."]}}